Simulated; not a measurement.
{"formula": "Ca2SiS8O28", "space_group": "P2_1/c", "property": "electric field gradients and quadrupole couplings", "method": {"name": "r²SCAN", "program": "dft", "known_error": "In our tests on 74 crystals, 83 quadrupole couplings of various elements lay typically 10% from the measured ones, and within 25% four times in five, though small ones can be far off."}, "notes": ["The gradients are for atoms at rest. Vzz is the tensor's principal value of largest size. A coupling is the size of eQVzz/h, for the isotope's tabulated quadrupole moment Q (Stone, IAEA, INDC(NDS)-0833, 2021). A site's number counts its element's sites in the structure's order.", "The remaining notes are on the crystal's structure and ground state.", "The gap in r²SCAN is typically 20 to 30% too narrow, by our tests."], "caution": "Some of these results are doubtful; see the notes after them.", "values": {"sites": {"Ca": {"Vzz_1e21_V_per_m2": 1.87, "asymmetry": 0.64, "isotope": "43Ca", "quadrupole_coupling_size_MHz": 1.85, "highest_NQR_line_MHz": 0.379}, "Si": {"Vzz_1e21_V_per_m2": 0.98, "asymmetry": 0.36}, "S1": {"Vzz_1e21_V_per_m2": -7.93, "asymmetry": 0.95, "isotope": "33S", "quadrupole_coupling_size_MHz": 13.3, "highest_NQR_line_MHz": 7.58}, "S2": {"Vzz_1e21_V_per_m2": 9.42, "asymmetry": 0.04, "isotope": "33S", "quadrupole_coupling_size_MHz": 15.8, "highest_NQR_line_MHz": 7.9}, "S3": {"Vzz_1e21_V_per_m2": -5.93, "asymmetry": 0.48, "isotope": "33S", "quadrupole_coupling_size_MHz": 9.95, "highest_NQR_line_MHz": 5.16}, "S4": {"Vzz_1e21_V_per_m2": -7.66, "asymmetry": 0.94, "isotope": "33S", "quadrupole_coupling_size_MHz": 12.8, "highest_NQR_line_MHz": 7.32}, "O1": {"Vzz_1e21_V_per_m2": 13.4, "asymmetry": 0.31, "Vzz_axis": "towards a neighbouring S", "isotope": "17O", "quadrupole_coupling_size_MHz": 8.28, "highest_NQR_line_MHz": 2.44}, "O2": {"Vzz_1e21_V_per_m2": 16.7, "asymmetry": 0.85, "Vzz_axis": "at 29° to its shortest bond (to S)", "isotope": "17O", "quadrupole_coupling_size_MHz": 10.3, "highest_NQR_line_MHz": 2.8}, "O3": {"Vzz_1e21_V_per_m2": 12.1, "asymmetry": 0.22, "Vzz_axis": "towards a neighbouring S", "isotope": "17O", "quadrupole_coupling_size_MHz": 7.51, "highest_NQR_line_MHz": 2.23}, "O4": {"Vzz_1e21_V_per_m2": 15.9, "asymmetry": 0.42, "Vzz_axis": "towards a neighbouring S", "isotope": "17O", "quadrupole_coupling_size_MHz": 9.83, "highest_NQR_line_MHz": 2.86}, "O5": {"Vzz_1e21_V_per_m2": 15.9, "asymmetry": 0.45, "Vzz_axis": "towards a neighbouring S", "isotope": "17O", "quadrupole_coupling_size_MHz": 9.83, "highest_NQR_line_MHz": 2.84}, "O6": {"Vzz_1e21_V_per_m2": 16.8, "asymmetry": 0.75, "Vzz_axis": "at 23° to its shortest bond (to S)", "isotope": "17O", "quadrupole_coupling_size_MHz": 10.4, "highest_NQR_line_MHz": 2.86}, "O7": {"Vzz_1e21_V_per_m2": 16.0, "asymmetry": 0.42, "Vzz_axis": "towards a neighbouring S", "isotope": "17O", "quadrupole_coupling_size_MHz": 9.91, "highest_NQR_line_MHz": 2.88}, "O8": {"Vzz_1e21_V_per_m2": 13.3, "asymmetry": 0.29, "Vzz_axis": "towards a neighbouring S", "isotope": "17O", "quadrupole_coupling_size_MHz": 8.21, "highest_NQR_line_MHz": 2.42}, "O9": {"Vzz_1e21_V_per_m2": 13.2, "asymmetry": 0.17, "Vzz_axis": "towards a neighbouring S", "isotope": "17O", "quadrupole_coupling_size_MHz": 8.14, "highest_NQR_line_MHz": 2.43}, "O10": {"Vzz_1e21_V_per_m2": 13.1, "asymmetry": 0.35, "Vzz_axis": "towards a neighbouring S", "isotope": "17O", "quadrupole_coupling_size_MHz": 8.1, "highest_NQR_line_MHz": 2.37}, "O11": {"Vzz_1e21_V_per_m2": 12.7, "asymmetry": 0.19, "Vzz_axis": "towards a neighbouring S", "isotope": "17O", "quadrupole_coupling_size_MHz": 7.86, "highest_NQR_line_MHz": 2.34}, "O12": {"Vzz_1e21_V_per_m2": 12.5, "asymmetry": 0.28, "Vzz_axis": "towards a neighbouring S", "isotope": "17O", "quadrupole_coupling_size_MHz": 7.77, "highest_NQR_line_MHz": 2.3}, "O13": {"Vzz_1e21_V_per_m2": 12.7, "asymmetry": 0.21, "Vzz_axis": "towards a neighbouring S", "isotope": "17O", "quadrupole_coupling_size_MHz": 7.89, "highest_NQR_line_MHz": 2.35}, "O14": {"Vzz_1e21_V_per_m2": 12.8, "asymmetry": 0.09, "Vzz_axis": "towards a neighbouring S", "isotope": "17O", "quadrupole_coupling_size_MHz": 7.94, "highest_NQR_line_MHz": 2.38}}}, "structure": {"cell": {"a": 6.843, "b": 12.55, "c": 13.236, "beta": 114.05}, "sites": [["Ca", "4e", 0.3667, 0.1294, 0.6597], ["Si", "2a", 0, 0, 0], ["S", "4e", 0.1382, 0.7195, 0.5968], ["S", "4e", 0.1766, 0.525, 0.8938], ["S", "4e", 0.2584, 0.0902, 0.2254], ["S", "4e", 0.2799, 0.1522, 0.94], ["O", "4e", 0.0495, 0.0452, 0.6579], ["O", "4e", 0.0415, 0.189, 0.8561], ["O", "4e", 0.0633, 0.6903, 0.0268], ["O", "4e", 0.0762, 0.0258, 0.1421], ["O", "4e", 0.142, 0.6221, 0.531], ["O", "4e", 0.1998, 0.0899, 0.3277], ["O", "4e", 0.2358, 0.0606, 1.0021], ["O", "4e", 0.2592, 0.0143, 0.5051], ["O", "4e", 0.2421, 0.1998, 0.1929], ["O", "4e", 0.3071, 0.6019, 0.8695], ["O", "4e", 0.3289, 0.7281, 0.6953], ["O", "4e", 0.3731, 0.1167, 0.8678], ["O", "4e", 0.3798, 0.2376, 0.0146], ["O", "4e", 0.4593, 0.0376, 0.2515]], "relaxed_in": "r²SCAN", "starting_structure": "a guess, made by putting other elements into another crystal's structure, and relaxing or resizing it with learned potentials"}, "ground_state": {"method": "r²SCAN", "program": "dft", "energy_above_hull_meV_per_atom": 0, "magnetic_order": "none"}, "notes_on_the_results": {"notes": ["By Löwdin's projections, O2's p orbital along the axis of Vzz holds 1.36 electrons, and the two across it 1.77 each on average; O6's p orbital along the axis of Vzz holds 1.36 electrons, and the two across it 1.78 each on average; O7's p orbital along the axis of Vzz holds 1.42 electrons, and the two across it 1.81 each on average. These counts move charge from anions to cations, so they compare only between sites with like neighbours, and to about 0.03 electron. In our tests such counts followed large changes of a gradient, but not always those of about 10%.", "Where the asymmetry is near 1, Vzz's sign and axis say little."]}, "run_times": {"this_property": ["r²SCAN single point with electric field gradients (78 atoms, 45 k-points): 40 s on 16 vCPUs (AMD EPYC).", "r²SCAN single point (78 atoms, 45 k-points): 60 s on 16 vCPUs (AMD EPYC).", "Together these used 27 vCPU-minutes."]}}